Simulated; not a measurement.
{"formula": "ZnGeF4", "space_group": "C2/c", "property": "band gap", "method": {"name": "HSE06, without phonons or spin–orbit coupling, but for the values that name the coupling", "program": "dft", "known_error": "In our tests on 31 oxides and halides of Zn, Cd, Ga, In, Ge, Sn or Sb, HSE06's gap was nearly always narrower than the measured one, by 0.55 eV on average."}, "notes": ["HSE06's band edges were sought on its k-mesh, at points where the ground state's bands lie at or near their edges, and where its own levels pointed to a narrower gap. So a place that symmetry doesn't fix is usually taken from those bands, and is only rough.", "Coordinates of k are in the reciprocal axes of the conventional cell."], "values": {"band_gap_eV": 3.98, "gap_type": "indirect", "valence_top_at": "near k = (0.28, 0, 0.1)", "conduction_bottom_at": "near k = (0.26, 1, −0.29)", "least_direct_gap_eV": 4.62, "least_direct_gap_at": "near k = (0.33, 0, 0.05)", "band_gap_with_spin_orbit_eV": 3.98}, "structure": {"cell": {"a": 6.722, "b": 13.923, "c": 4.52, "beta": 129.4}, "sites": [["Zn", "4e", 0, 0.1885, 0.25], ["Ge", "4e", 0, 0.5921, 0.25], ["F", "8f", 0.1464, 0.3041, 0.6452], ["F", "8f", 0.181, 0.1085, 0.6918]], "relaxed_in": "r²SCAN+rVV10", "starting_structure": "a calculated one from the Alexandria database"}, "ground_state": {"method": "r²SCAN+rVV10", "program": "dft", "energy_above_hull_meV_per_atom": 136, "band_gap_eV": 3.14, "magnetic_order": "none"}, "notes_on_the_results": {"notes": ["Spin–orbit coupling doesn't change the gap in r²SCAN on this structure, and so is taken not to change HSE06's."]}, "run_times": {"this_property": ["HSE06 single point with band energies (12 atoms, 32 k-points, bands at 6 k-points): 13 s on 16 vCPUs (AMD EPYC).", "r²SCAN single point, 2 runs (12 atoms): 8 s (60 k-points) and 16 s (240 k-points) on 4 vCPUs (AMD EPYC).", "r²SCAN single point with band energies (12 atoms, 60 k-points, bands at 124 k-points): 7 s on 16 vCPUs (AMD EPYC).", "r²SCAN single point with band energies, 2 runs (12 atoms, 60 k-points): 11 s (bands at 36 k-points) and 11 s (bands at 30 k-points) on 4 vCPUs (AMD EPYC).", "r²SCAN+SOC single point with band energies (12 atoms, 60 k-points, with a search for the band edges over many further k-points): 14 s on 16 vCPUs (AMD EPYC).", "Together these used 12 vCPU-minutes.", "Of these, the runs added for a study of the band edges with spin–orbit coupling (methods run: r²SCAN, r²SCAN+SOC) used 8.7 vCPU-minutes.", "A calculation may also rest on runs that weren't added for it."]}}